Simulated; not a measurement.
{"formula": "Er2Co(SO4)2(TeO3)2", "space_group": "P-1", "property": "relaxed structure and formation energy", "method": {"name": "r²SCAN+U (U = 2.3 eV on Co)", "program": "our DFT code", "known_error": "On oxides and halides with a U in our tests, it missed measured formation enthalpies by 0.03 eV per atom and volumes by 1% on average. Its competing phases and elements may have used one too. Put on one zero, their energies agreed within 0.13 meV per atom in nine of ten, but about one magnetic run in fifty ended in another state."}, "notes": ["A learned potential took the relaxation's first steps, and DFT finished it. No distortion of lower symmetry was looked for, except any that an order of spins or orbitals brings, so the crystal may be unstable against one.", "The values with spin–orbit coupling rest on a further run, with no atom moved and the spins started along c. All the others leave it out.", "The hull is built from a list of measured and predicted phases of these elements, in the same method. Most of those were relaxed by a learned potential and then loosely by DFT, which in a few left the potential's cell as it was.", "The energies of the metals with a U, and of O₂, F₂ and Cl₂, each have a shift that is fitted to measured formation enthalpies.", "A label such as O1 counts that element's sites, in the structure's order.", "Our list of phases has no other structure of this formula, so none was compared.", "Er is calculated as trivalent, with its 4f electrons held in the core, so their moment and levels are left out. Its PAW file is pslibrary's, regenerated with an added f projector that was set by agreement with VASP.", "Holding 4f in the core leaves false steps in formation energy from one lanthanide to the next. In our tests against measurement, and relative to La₂O₃, the sesquioxides in plain r²SCAN are bound too weakly by 0.4 eV for each Pr, 0.25 for Nd and 0.1 for Sm, and too strongly by up to 0.1 for Tb to Er and 0.2 for Tm. Gd's and Lu's, with 4f in the valence, are 0.15 and 0.2 too weak on that scale. The steps are smaller in alloys. The energy above the hull mostly cancels these steps. A frozen 4f shell overstates the lanthanides' contraction. In our r²SCAN tests against measured cells, insulators' volumes were typically 2% too large with Pr or Nd and 1 to 2% too small with Dy to Tm, against 0.5% too large with Y, La or Lu.", "In our tests on oxides, the gap in r²SCAN with a U missed measured ones by 0.5 eV on average, and was about as often too wide as too narrow.", "Its values with spin–orbit coupling are our DFT code's without it, plus the changes that VASP finds in r²SCAN+U, since our DFT code can't add it with our PAW files that hold 4f electrons in the core.", "r²SCAN+U can choose the wrong magnetic order, or give one to a crystal that really has none."], "caution": "Some of these results are doubtful; see the notes after them.", "values": {"formation_energy_eV_per_atom": -2.155, "energy_above_hull_meV_per_atom": 0, "band_gap_eV": 3.68, "gap_is_direct": false, "least_direct_gap_eV": 3.72, "density_g_per_cm3": 5.54, "volume_Å3_per_atom": 13.38, "magnetic_order_without_4f_moments": "ferromagnetic", "kind_of_order_is_decided_in_this_method": false, "net_moment_without_4f_moments_μB_per_formula_unit": 3.0, "formation_energy_with_spin_orbit_eV_per_atom": -2.147, "band_gap_with_spin_orbit_eV": 3.67, "dimensions_of_bonding": 3, "is_polar": false, "nearest_neighbours_Å": {"S–O": 1.47, "Te–O": 1.88, "Co–O": 2.06, "Er–O": 2.22}, "neighbours": {"Er": "8 O at 2.22 to 2.52 Å", "Co": "6 O (2 at 2.06, 2 at 2.08 and 2 at 2.12 Å) [CoO₆ octahedron, angles 83 to 97°]", "Te": "3 O (2 at 1.88 and 1 at 1.90 Å) [TeO₃ trigonal pyramid]", "S": "4 O (3 at 1.47 and 1 at 1.50 Å)", "O1 and O7": "1 S at 1.47 Å and 1 Er at 2.29 to 2.41 Å", "O2": "1 S at 1.47 Å and 1 Co at 2.08 Å (S–O–Co 134°)", "O3": "1 S at 1.50 Å and 2 Er at 2.39 and 2.52 Å", "O4": "1 Te at 1.88 Å and 2 Er at 2.28 and 2.30 Å", "O5 and O6": "1 Te at 1.88 to 1.90 Å, 1 Co at 2.06 to 2.12 Å and 1 Er at 2.22 to 2.43 Å"}, "shortest_distances_of_other_pairs_Å": {"Er–Co": 3.42, "Er–Er": 3.78}, "lowest_mixture_of_other_formulas": [{"formula": "Co2Te3O8", "space_group": "C2/c", "share_of_atoms": 0.309, "formation_energy_eV_per_atom": -1.256, "structure_is_from": "the Materials Project"}, {"formula": "Er2(SO4)3", "space_group": "Pbcn", "share_of_atoms": 0.304, "formation_energy_eV_per_atom": -2.447, "structure_is_from": "the Materials Project"}, {"formula": "Er4(Te4O10)(SO4)4", "space_group": "P-1", "share_of_atoms": 0.226, "formation_energy_eV_per_atom": -2.222}, {"formula": "Er2O2(SO4)", "space_group": "C2/c", "share_of_atoms": 0.161, "formation_energy_eV_per_atom": -3.084, "structure_is_by_analogy": true}], "energy_above_that_mixture_meV_per_atom": -25}, "structure": {"cell": {"a": 5.228, "b": 7.756, "c": 8.041, "alpha": 64.59, "beta": 72.86, "gamma": 85.71}, "sites": [["Er", "2i", 0.0779, 0.2517, 0.5186], ["Co", "1a", 0, 0, 0], ["Te", "2i", 0.4856, 0.7243, 0.1637], ["S", "2i", 0.2369, 0.7555, 0.7469], ["O", "2i", 0.0978, 0.5939, 0.7522], ["O", "2i", 0.1331, 0.7735, 0.9295], ["O", "2i", 0.179, 0.9269, 0.5849], ["O", "2i", 0.2474, 0.5585, 0.3983], ["O", "2i", 0.2516, 0.9215, 0.1723], ["O", "2i", 0.2746, 0.1957, 0.7458], ["O", "2i", 0.4728, 0.2692, 0.2893]], "relaxed_in": "r²SCAN+U (U = 2.3 eV on Co)", "before_relaxation": {"source": "a calculated one from the Materials Project", "space_group": "P-1", "cell": {"a": 5.273, "b": 7.873, "c": 8.154, "alpha": 64.15, "beta": 73.15, "gamma": 85.55}, "sites": [["Er", "2i", 0.0828, 0.2527, 0.5166], ["Co", "1a", 0, 0, 0], ["Te", "2i", 0.4838, 0.7256, 0.1641], ["S", "2i", 0.2361, 0.7555, 0.7473], ["O", "2i", 0.0998, 0.595, 0.7512], ["O", "2i", 0.1339, 0.772, 0.9286], ["O", "2i", 0.1764, 0.9269, 0.5859], ["O", "2i", 0.2442, 0.5602, 0.3982], ["O", "2i", 0.2468, 0.9218, 0.1705], ["O", "2i", 0.2752, 0.193, 0.7467], ["O", "2i", 0.4737, 0.2694, 0.2886]]}}, "notes_on_the_results": {"notes": ["Another state ties with parallel spins, which are shown by convention.", "Through its 8 O, Er shares edges with 2 Er, 1 Co, 1 Te and 1 S, and corners with 2 Te and 2 S. Through its 6 O, Co shares edges with 2 Er, and corners with 4 Te and 2 S. Through its 3 O, Te shares an edge with 1 Er, and corners with 2 Er and 2 Co. Through its 4 O, S shares an edge with 1 Er, and corners with 2 Er and 1 Co.", "The formation energy is relative to hcp Er (taken without spin, though weak 5d moments would lower that metal by about 20 meV per atom in r²SCAN with 4f frozen), Co's fitted energy, trigonal Te, orthorhombic S₈ and O₂'s fitted energy.", "The relaxed crystal is itself among the listed phases, one from the Materials Project, and the Materials Project or the COD lists a sample in its space group.", "The magnetic order is undecided, since the lowest states are too close to rank with confidence.", "Occupations of the d shells' natural orbitals, out of 1 for each spin, with U = 2.3 eV on Co: Co, majority 1.00 × 3, 0.99 × 2 and minority 0.99 × 2, 0.13, 0.10, 0.04.", "The electrons with a U may settle in several states, and this is the lowest that a search found in this cell.", "The band gap is indirect, from the zone-boundary point k = (0.5, 0, 0.5) to a point near k = (0.06, 0.05, 0.32). Both edges of the gap belong to the minority spin. The least direct gap within one spin lies at the zone-boundary point k = (0.5, 0, 0.5). Here k is in the reciprocal axes of the conventional cell.", "In VASP's r²SCAN+U, the gap with spin–orbit coupling is 3.48 eV, against 3.49 eV without it. VASP's runs for spin–orbit coupling didn't start from its filling of the orbitals, and with a U they may have ended in others."]}, "run_times": {"relaxation_and_ground_state": ["The learned potential PET-OMat, first guess at the structure, which DFT may not use (21 atoms): 12 s on 4 vCPUs (AMD EPYC).", "Our DFT code, r²SCAN+U single point, 18 runs (spin-polarised): from 9 s (21 atoms, 48 k-points, light settings) to 70 s (42 atoms, 80 k-points) on 16 vCPUs (AMD EPYC), summing to 7.2 min.", "Our DFT code, r²SCAN+U single point, 3 runs (21 atoms, light settings): from 15 s (45 k-points) to 24 s (24 k-points, spin-polarised) on 4 vCPUs (AMD EPYC), summing to 56 s.", "Our DFT code, r²SCAN+U search for the lowest filling of the orbitals, 2 runs (21 atoms, 12 k-points, spin-polarised, light settings): 34 s to 4.6 min each on 4 vCPUs (AMD EPYC).", "Our DFT code, r²SCAN+U relaxation (21 atoms, 45 k-points, spin-polarised, 6 steps): 27 s on 16 vCPUs (AMD EPYC).", "Our DFT code, r²SCAN+U single point with band energies, 2 runs (21 atoms, 160 k-points, spin-polarised): 43 s (bands at 31 k-points) and 53 s (bands at 150 k-points) on 16 vCPUs (AMD EPYC)."]}}